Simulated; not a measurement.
{"formula": "KNaNbCl6", "space_group": "P-31c", "property": "band gap", "method": {"name": "HSE06, without phonons or spin–orbit coupling", "program": "dft", "known_error": "In our one test on a magnet of a 4d or 5d metal HSE06's gap was about 2 eV wider than the measured one, and in 44 magnetic insulators of 3d metals it missed by 0.7 eV on average."}, "notes": ["The least direct gap is taken within one spin.", "An atomic sphere holds only a third to three quarters of a 4d or 5d ion's spin.", "The remaining notes are on the crystal's structure and ground state.", "r²SCAN+rVV10 can choose the wrong magnetic order, or give one to a crystal that really has none."], "caution": "The crystal's structure or ground state is in some doubt; see the notes after the results.", "structure": {"cell": {"a": 6.832, "c": 12.67}, "sites": [["K", "2b", 0, 0, 0], ["Na", "2c", "1/3", "2/3", 0.25], ["Nb", "2d", "2/3", "1/3", 0.25], ["Cl", "12i", 0.037, 0.3867, 0.6382]], "relaxed_in": "r²SCAN+rVV10", "starting_structure": "a calculated one from the Alexandria database"}, "values": {"band_gap_eV": 1.58, "gap_type": "indirect, but nearly direct", "valence_top_at": "M", "conduction_bottom_at": "Γ", "least_direct_gap_eV": 1.61, "least_direct_gap_at": "M", "sizes_of_the_largest_moments_within_atomic_spheres_μB": {"Nb": 0.64}}, "ground_state": {"method": "r²SCAN+rVV10", "program": "dft", "energy_above_hull_meV_per_atom": 39, "band_gap_eV": 0.4, "magnetic_order": "ferromagnetic", "kind_of_order_is_decided_in_this_method": false}, "notes_on_the_results": {"notes": ["Both edges belong to the majority spin.", "The remaining notes are on the crystal's structure and ground state.", "The magnetic order is undecided, since the lowest states are too close to rank with confidence.", "A distortion to a lower symmetry strains the crystal by up to 0.5% and shifts atoms by up to 0.03 Å, which is averaged out in the structure that is given."]}, "run_times": {"this_property": ["HSE06 single point with band energies (18 atoms, 18 k-points, bands at 4 k-points, spin-polarised): 33 s on 16 vCPUs (AMD EPYC)."]}}